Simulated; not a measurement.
{"property": "segregation of a dopant, solute or vacancy to a planar fault", "host": "Ru", "host_structure": "hcp", "fault": "I1 stacking fault on (0 0 0 1)", "guest": "Ta on a site of Ru", "series": ["Guests on sites of Ru at the I1 stacking fault on (0 0 0 1) in hcp Ru"], "definition": "A segregation energy is that of the cell with the guest at a site, less that with it at the reference, 10.7 Å from the fault's middle. A negative one means that the fault binds the guest.", "method": "r²SCAN, with plane waves and PAW, in a fixed periodic cell of 132 sites, in which the faults lie 23 Å apart and the guest 9.4 Å from its images. The learned potential PET-MAD, which knows no charge, relaxed 15 starts, with the guest or its neighbours pushed off each site. r²SCAN relaxed every atom, from each ideal site, keeping each start's symmetry. The plane waves faded out smoothly about a cutoff of 450 eV, with Gaussian smearing of 0.2 eV, and energies are taken to zero width. It was relaxed on 4×4×1 k-points, and its energy is on 7×7×2. The DFT code's search for lower electronic states ran on each final structure, on the coarser mesh, and included magnetic ones. PBEsol and RPBE repeated the main sites as single points on r²SCAN's structures, at 360 and 360 eV. The structures were scaled by 0.996 for PBEsol and 1.011 for RPBE, which brings the pure host to that functional's own volume. There is no spin–orbit coupling, and no vibration or temperature. Neighbours are listed out to 3.22 Å, or to 1.22 times the nearest one's distance if that is more.", "known_errors": "No segregation energy has been checked directly. The changes that they imply in an intrinsic fault's energy missed their check against four measured alloys of Cu and Ag, with 5 to 10% of solute: all fell, as measured, but the median error was 75% (8 mJ/m²), and the three of Cu fell too far. Wider or longer cells, or denser k-meshes, moved the energies of ten substitutional solutes in nonmagnetic elemental metals by 0.005 eV (5%) on average, and at most by 0.02. Larger cells weren't tried in compounds. A search with three times the starts and no symmetry changed one of 13 cases drawn at random, none of them an interstitial, by over 0.01 eV. That was Ni in TiN, by 0.06, which can leave its site in several directions. A metal's expansion is an estimate, corrected by the finer mesh's stress and a guessed stiffness, and can differ by 0.05 Å from its relaxed structure's.", "segregation_energy_on_the_site_nearest_the_fault's_middle_eV": {"r2SCAN": -0.2, "PBEsol": -0.197, "RPBE": -0.182}, "agreement": "The methods agree on the sign. They span 0.018, or 9% of their mean size.", "sites": [{"height_ang": 0.0, "segregation_energy_eV": {"r2SCAN": -0.2, "PBEsol": -0.197, "RPBE": -0.182}, "r2SCAN": {"without_the_guest": {"stacking": "cubic", "neighbours_ang": "6 Ru at 2.673, 6 Ru at 2.704", "bader_charge_e": -0.01}, "neighbours_ang": "4 Ru at 2.697, 2 Ru at 2.702, 6 Ru at 2.752", "move_off_the_site_ang": 0.0, "bader_charge_e": 1.38, "segregation_on_the_coarser_mesh_eV": -0.202}}, {"height_ang": -2.17, "segregation_energy_eV": {"r2SCAN": -0.093, "PBEsol": -0.09, "RPBE": -0.086}, "r2SCAN": {"without_the_guest": {"stacking": "hexagonal", "neighbours_ang": "3 Ru at 2.622, 3 Ru at 2.673, 6 Ru at 2.704", "bader_charge_e": 0.0}, "neighbours_ang": "3 Ru at 2.672, 3 Ru at 2.714, 6 Ru at 2.727", "move_off_the_site_ang": 0.03, "bader_charge_e": 1.4, "segregation_on_the_coarser_mesh_eV": -0.116}}, {"height_ang": -4.28, "segregation_energy_eV": {"r2SCAN": -0.009}, "r2SCAN": {"without_the_guest": {"stacking": "hexagonal", "neighbours_ang": "3 Ru at 2.622, 3 Ru at 2.643, 6 Ru at 2.704", "bader_charge_e": 0.01}, "neighbours_ang": "3 Ru at 2.648, 3 Ru at 2.692, 6 Ru at 2.728", "move_off_the_site_ang": 0.02, "bader_charge_e": 1.41, "segregation_on_the_coarser_mesh_eV": -0.017}}, {"height_ang": -8.55, "segregation_energy_eV": {"r2SCAN": 0.015}, "r2SCAN": {"without_the_guest": {"stacking": "hexagonal", "neighbours_ang": "3 Ru at 2.641, 3 Ru at 2.649, 6 Ru at 2.704", "bader_charge_e": 0.0}, "neighbours_ang": "1 Ru at 2.673, 5 Ru at 2.680, 6 Ru at 2.730", "move_off_the_site_ang": 0.01, "bader_charge_e": 1.4, "segregation_on_the_coarser_mesh_eV": 0.006}}, {"height_ang": -10.68, "role": "the reference", "stands_at_eV": 0.0, "r2SCAN": {"without_the_guest": {"stacking": "hexagonal", "neighbours_ang": "6 Ru at 2.640, 6 Ru at 2.704", "bader_charge_e": 0.0}, "neighbours_ang": "1 Ru at 2.669, 4 Ru at 2.676, 1 Ru at 2.681, 6 Ru at 2.729", "move_off_the_site_ang": 0.01, "bader_charge_e": 1.4}}], "change_in_the_fault's_energy_for_each_percent_of_those_sites_mJ_per_m2": {"about": "It's an estimate for dilute guests spread at random, with no segregation. One part sums the energies on the 5 atomic planes of Ru nearest the fault, and is uncertain by about 1.9, from the reference alone. The other is from the fault's own stress, as each per cent changes the lattice by +0.102%, taken as alike along all axes.", "r2SCAN": -8.8, "its_parts": {"from_the_sites": -10.2, "from_the_lattice": 1.4}}, "relaxation_volume_at_the_reference_from_the_cell's_pressure_r2SCAN_ang3": 4.1, "clean_fault_r2SCAN": {"energy_mJ_per_m2": 353, "expansion_along_the_normal_ang": 0.04, "volume_for_each_site_ang3": 13.52}, "perfect_crystal_r2SCAN": {"space_group": "P6_3/mmc (194)", "unstrained_cell_to_which_the_indices_refer": {"a_ang": 2.704, "b_ang": 2.704, "c_ang": 4.263, "alpha": 90.0, "beta": 90.0, "gamma": 120.0}, "bulk_modulus_at_fixed_shape_and_sites_GPa": 338}, "structures_r2SCAN": {"about": "The atoms are those nearest the guest, in Å from it, with z along the fault's normal.", "cell_ang": [[8.113, -4.684, 0.0], [0.0, 9.368, 0.0], [-1.352, 0.781, 23.483]], "at_a_height_of_0.0_ang": ["Ta 0.000 0.000 0.000", "Ru 0.003 1.575 -2.190", "Ru 1.363 0.791 2.190", "Ru -1.363 -0.791 -2.190", "Ru -0.003 -1.575 2.190", "Ru -1.370 0.791 2.190", "Ru 1.370 -0.791 -2.190", "Ru 2.751 0.001 0.001", "Ru 1.375 -2.383 0.001", "Ru -2.751 -0.001 -0.001", "Ru -1.375 2.383 -0.001", "Ru 1.377 2.385 0.000", "Ru -1.377 -2.385 0.000", "Ru 2.694 -1.555 2.168", "Ru -2.694 1.555 -2.168", "Ru -0.004 3.120 2.169", "Ru 2.703 1.556 -2.169", "Ru -2.703 -1.556 2.169", "Ru 0.004 -3.120 -2.169", "Ru 0.006 -0.004 -4.274", "Ru -0.006 0.004 4.274", "Ru 1.345 -3.899 2.179", "Ru -1.345 3.899 -2.179", "Ru 1.355 3.899 -2.179", "Ru 2.700 3.123 2.179", "Ru -2.700 -3.123 -2.179", "Ru -1.355 -3.899 2.179", "Ru 2.709 -3.123 -2.178", "Ru 4.059 -0.784 -2.178", "Ru -4.059 0.784 2.178"], "at_the_reference": ["Ta 0.000 0.000 0.000", "Ru -1.364 0.787 2.155", "Ru 1.375 0.788 2.154", "Ru 0.005 -1.585 2.154", "Ru 1.364 0.793 -2.164", "Ru -0.005 -1.577 -2.164", "Ru -1.371 0.792 -2.164", "Ru 1.356 2.368 -0.005", "Ru -1.372 -2.358 -0.005", "Ru 2.729 -0.010 -0.005", "Ru 1.373 -2.358 -0.005", "Ru -2.729 -0.010 -0.006", "Ru -1.356 2.368 -0.006", "Ru -2.697 -1.564 2.125", "Ru 0.006 3.117 2.125", "Ru 2.698 -1.558 -2.135", "Ru -2.706 -1.558 -2.135", "Ru 2.709 -1.564 2.126", "Ru -0.003 3.122 -2.135", "Ru 0.005 -0.003 4.253", "Ru -0.009 0.005 -4.254", "Ru -4.051 0.780 2.131", "Ru -2.701 3.118 2.131", "Ru 2.712 3.118 2.131", "Ru 4.052 0.785 -2.140", "Ru -1.344 -3.908 2.131", "Ru 1.346 -3.902 -2.140", "Ru 1.355 -3.908 2.130", "Ru -2.710 3.124 -2.141", "Ru 4.055 2.341 -0.006"]}, "run_times": ["r²SCAN relaxation of the perfect crystal, in the DFT code (2 atoms): 19 s on 8 vCPUs (AMD EPYC).", "r²SCAN relaxation of a fault, with single points of it and of the perfect crystal, in the DFT code (11 atoms): 214 s on 16 vCPUs (AMD EPYC).", "a search of a guest's sites and forms on the learned potential PET-MAD (132 atoms): 48 s on 16 vCPUs (AMD EPYC).", "r²SCAN runs of the wide cell without a guest, in the DFT code, 2 runs (132 atoms): 147 to 324 s each on 16 vCPUs (AMD EPYC).", "r²SCAN relaxation and single point of a guest at one site, in the DFT code, 5 runs (132 atoms): 2,166 to 3,500 s each on 16 vCPUs (AMD EPYC).", "PBEsol search for the perfect crystal's volume, in the DFT code (2 atoms): 7 s on 8 vCPUs (AMD EPYC).", "PBEsol single points on r²SCAN's structures, in the DFT code, 3 runs (132 atoms): 849 to 1,536 s each on 16 vCPUs (AMD EPYC, Intel Xeon).", "RPBE search for the perfect crystal's volume, in the DFT code (2 atoms): 9 s on 8 vCPUs (AMD EPYC).", "RPBE single points on r²SCAN's structures, in the DFT code, 3 runs (132 atoms): 602 to 1,792 s each on 16 vCPUs (AMD EPYC)."]}